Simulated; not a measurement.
{"formula": "Ti6IrPd5", "space_group": "Immm", "property": "altermagnetism and spin splitting", "method": {"name": "r²SCAN", "program": "dft", "known_error": "Its classing of a given order agreed with a second analysis for all 137 antiferromagnets in our tests, so it is as sure as the calculated order and structure."}, "notes": ["In the calculated order, spins are parallel out to 2.89 Å, and opposed in all of the Ti1–Ti1 pairs at 3.62 Å and in all of the Ti2–Ti2 pairs at 3.70 Å. An element's sites are numbered as they come in the structure. The real crystal's pattern can be another.", "The values leave out spin–orbit coupling.", "The remaining notes are on the crystal's structure and ground state.", "r²SCAN can give a metal moments that are too large, or that the real one lacks, and can choose the wrong order."], "values": {"is_altermagnet": false, "largest_spin_moment_within_a_sphere_μB": 0.58, "best_other_order_less_best_altermagnet_meV_per_magnetic_atom": -21}, "structure": {"cell": {"a": 4.051, "b": 7.544, "c": 12.049}, "sites": [["Ti", "4g", 0, 0.2399, 0], ["Ti", "8l", 0, 0.2551, 0.3353], ["Ir", "2b", 0, 0.5, 0.5], ["Pd", "2c", 0.5, 0.5, 0], ["Pd", "4i", 0, 0, 0.1712], ["Pd", "4j", 0.5, 0, 0.3361]], "relaxed_in": "r²SCAN", "starting_structure": "a calculated one from the Alexandria database"}, "ground_state": {"method": "r²SCAN", "program": "dft", "energy_above_hull_meV_per_atom": 26, "magnetic_order": "antiferromagnetic"}, "notes_on_the_results": {"notes": ["It isn't an altermagnet, since a translation takes one spin's atoms to the other's, which makes the two spins' bands the same at every k-point. Of the orders that were searched, the best altermagnet lies 21 meV per Ti higher. That compares the best order of each sort on the structure and k-points of the search's rougher runs, and so leaves out what each gains by relaxing."]}}